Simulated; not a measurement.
{"material": "amorphous As₃₈Te₆₂", "nominal_atomic_percent": {"As": 38.0, "Te": 62.0}, "how_its_cells_were_made": "A learned potential (a NEP) cooled 6 melts of about 100 atoms (starting temperature 1200 K) at 0.7 K/ps, under 0.3 GPa, and another, PET-MAD, annealed them. VASP, in r²SCAN+rVV10 without spin, then relaxed each glass's atoms and volume at 0 K. The melts were cooled under a load, which was chosen to bring six trial glasses near their measured densities. So fast a quench leaves more disorder than a real glass has, and the composition may really crystallise or unmix.", "cell": "Number 2 of 6. One cell's values scatter about the glass's.", "atoms_in_the_cell": {"As": 38, "Te": 62}, "structure": {"method": "A learned potential's quench, last relaxed in r²SCAN+rVV10 by our DFT code.", "cubic_cell_side_angstrom": 14.913, "positions_angstrom": {"As": [[4.11, 14.24, 1.55], [7.36, 14.52, 9.06], [8.34, 8.89, 9.31], [9.02, 4.29, 6.37], [2.3, 3.58, 3.06], [10.87, 8.84, 6.84], [6.4, 12.73, 3.86], [4.12, 8.35, 9.49], [12.91, 12.12, 6.59], [6.16, 2.48, 7.25], [8.57, 9.92, 14.03], [4.65, 3.15, 2.31], [14.14, 3.38, 9.23], [2.87, 3.65, 11.13], [6.85, 2.93, 10.31], [1.11, 0.6, 9.05], [12.39, 10.06, 5.3], [3.85, 10.34, 3.29], [9.86, 8.19, 0.41], [7.21, 12.96, 10.99], [13.39, 7.35, 13.53], [4.61, 10.93, 14.14], [8.82, 5.35, 8.6], [6.41, 11.37, 1.69], [14.44, 11.71, 13.28], [11.11, 5.33, 5.59], [11.63, 11.75, 1.97], [2.09, 5.86, 2.07], [5.9, 0.13, 3.14], [0.82, 4.36, 5.89], [4.17, 2.46, 5.79], [8.4, 14.28, 12.75], [5.44, 1.18, 9.26], [10.47, 10.86, 3.96], [4.04, 12.39, 4.66], [13.62, 3.49, 6.82], [4.05, 12.14, 8.88], [7.55, 7.26, 7.62]], "Te": [[0.97, 2.1, 1.33], [7.25, 9.08, 2.64], [10.9, 4.2, 3.2], [2.47, 14.27, 3.59], [14.45, 6.41, 2.45], [3.63, 9.83, 7.33], [7.79, 0.81, 1.46], [3.31, 1.36, 0.01], [10.13, 10.77, 12.1], [11.74, 1.33, 14.63], [1.89, 8.52, 13.07], [9.88, 7.49, 4.78], [14.1, 4.81, 12.71], [2.93, 14.22, 7.62], [0.16, 6.7, 6.85], [4.26, 8.41, 14.73], [10.81, 7.09, 13.06], [12.28, 11.13, 8.97], [12.09, 9.22, 1.33], [0.03, 9.61, 8.68], [8.91, 1.6, 11.42], [10.75, 0.05, 3.19], [6.2, 12.72, 7.49], [14.4, 13.81, 0.12], [1.92, 4.7, 13.35], [9.84, 2.01, 7.32], [5.28, 3.74, 12.27], [14.59, 13.44, 9.86], [8.72, 12.07, 0.63], [0.56, 11.42, 6.67], [2.67, 11.91, 0.71], [14.83, 5.91, 9.56], [2.66, 3.6, 7.61], [13.79, 0.86, 6.61], [7.69, 0.89, 5.83], [5.32, 4.49, 4.54], [10.52, 13.45, 9.09], [14.01, 9.08, 11.66], [12.38, 0.06, 10.69], [4.71, 13.6, 11.58], [0.5, 9.97, 0.32], [8.84, 10.52, 7.23], [6.15, 9.65, 10.52], [13.47, 0.54, 3.91], [5.05, 5.21, 0.75], [6.23, 14.86, 14.1], [1.6, 9.26, 4.0], [5.29, 6.25, 8.53], [11.12, 4.04, 14.16], [7.73, 5.49, 1.09], [11.29, 6.23, 9.03], [5.76, 9.42, 5.09], [8.4, 3.6, 13.91], [14.24, 11.91, 2.57], [14.14, 1.28, 13.11], [9.95, 13.18, 5.12], [3.12, 11.05, 11.91], [13.61, 3.75, 3.18], [11.94, 12.38, 13.54], [3.18, 6.86, 4.24], [2.11, 1.1, 11.47], [11.57, 3.54, 9.84]]}}, "density": {"method": "The volume that VASP's r²SCAN+rVV10 gave after the learned potential's quench.", "known_error": "It was about 4% under the measured density in 32 chalcogenide glasses and films.", "g_per_cm3": 5.39}, "thermal_conductivity": {"method": "Calculated by the harmonic theory of Allen and Feldman, in r²SCAN+rVV10 without spin, by our plane-wave PAW DFT code. That relaxed the cell's atoms again at its volume, to 0.003 eV/Å, and found its force constants by perturbation theory, at 300 eV and Γ. They were interpolated to 4×4×4 wavevectors. The long-ranged forces of the Born charges are left out in this cell, where the filled and empty levels at that k-point, which may be a defect's, lie within 0.5 eV, and the levels there are smeared by 0.05 eV. A mode's diffusivity sums its couplings to the others by the heat flux, and we gave that sum's delta function a Gaussian's standard deviation of 0.29 meV, which is four spacings of the lower half of the modes. The modes have Bose–Einstein statistics, and the structure is frozen at every temperature. Anharmonicity, the long free paths of sound waves, any electrons' heat and a film's interfaces are left out.", "known_error": "It usually reads low, and it failed its check on changes. For about 35 chalcogenide glasses and films at room temperature, it gave a median of about 0.75 of the measured value, and 0.6 to 1.15 for eight in ten. Most bulk selenides read about 0.7, as did Ge₂Sb₂Te₅, the best-measured film, while one laboratory's films and two Te-rich glasses mostly read high. It followed the changes among bulk Ge–Ga–Se glasses, but among like tellurides it did worse than assuming none. Other temperatures are unchecked, and many such glasses soften or crystallise below 600 K.", "at_300_k_w_per_m_k": 0.133, "along_x_y_and_z_at_300_k_w_per_m_k": [0.143, 0.135, 0.121], "by_temperature_w_per_m_k": {"100 K": 0.125, "150 K": 0.13, "200 K": 0.132, "250 K": 0.132, "300 K": 0.133, "400 K": 0.133, "500 K": 0.134, "600 K": 0.134}}, "run_times": ["r²SCAN+rVV10 relaxation, perturbation theory and Allen–Feldman sums in our DFT code (100 atoms): 2,945 s on 16 vCPUs (AMD EPYC)."]}